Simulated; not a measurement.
{"formula": "Cr2NiRh5", "space_group": "I4/mmm", "property": "magnetic ground state among collinear orders", "method": {"name": "r²SCAN", "program": "dft", "known_error": "On metals of V to Ni other than oxides and halides in our tests, it told rightly whether a magnet has a net moment or is an antiferromagnet in 82 of 96, made strong magnets' net moments 14% too large on average, and gave moments to 13 of 22 that have no magnetic order. Its competing phases and elements may have used any of our builds. Put on one zero, their energies agreed within 0.13 meV per atom in nine of ten, but about one magnetic run in fifty ended in another state."}, "notes": ["The moments are spins alone, and a site's is that within a sphere whose radius is about 0.4 of its atom's shortest bond.", "A label such as Rh1 counts that element's sites, in the structure's order.", "The polarisation is averaged over about 0.1 eV.", "Moments that are too large can reverse the polarisation's sign, as they do in iron.", "r²SCAN puts the magnetic metals Cr, Fe and Co too low in energy beside many of their compounds, so one that has been made can seem unstable, most of all where that element is among its competing phases.", "In our tests r²SCAN made most magnetic metals' net moments too large, a few by over half. A weak moment can be several times too large, and even a large one may not be real."], "caution": "Some of these results are doubtful; see the notes after them.", "values": {"magnetic_order": "ferrimagnetic", "kind_of_order_is_decided_in_this_method": false, "net_moment_μB_per_formula_unit": 2.55, "magnetisation_T": 0.28, "site_moments_μB": {"Cr": 2.74, "Ni": -0.88, "Rh1": -0.45, "Rh2": -0.5}, "spin_polarisation_at_fermi_level_percent": 23, "list_of_orders": [{"order": "spins opposed in all of the Cr–Cr pairs at 3.72 Å and all at 3.78 Å", "energy_meV_per_magnetic_atom": -1.5}, {"order": "parallel spins on Cr with Ni and Rh2 opposed", "energy_meV_per_magnetic_atom": 0}, {"order": "spins opposed in half of the Cr–Cr pairs at 3.72 Å and none at 3.78 Å", "energy_meV_per_magnetic_atom": 48}, {"order": "spins opposed in all of the Cr–Cr pairs at 3.72 Å and none at 3.78 Å", "energy_meV_per_magnetic_atom": 71}]}, "structure": {"cell": {"a": 5.342, "c": 7.436}, "sites": [["Cr", "4c", 0, 0.5, 0], ["Ni", "2a", 0, 0, 0], ["Rh", "2b", 0, 0, 0.5], ["Rh", "8f", 0.25, 0.25, 0.25]], "relaxed_in": "r²SCAN", "starting_structure": "a calculated one from the Alexandria database"}, "ground_state": {"method": "r²SCAN", "program": "dft", "energy_above_hull_meV_per_atom": 31}, "notes_on_the_results": {"notes": ["By their coarse meshes of k-points, the list's energies can be several meV off.", "The magnetic order is undecided, since the lowest states are too close to rank with confidence. One of them has opposed spins and no net moment, and the values are for another. Spins are opposed in all of the Cr–Ni pairs at 2.67 Å and in none of the Cr–Cr pairs at 3.72 Å.", "This is the lowest state found from nine collinear starts. The list's distances and energies, per Cr or Ni atom, are from rougher runs with fewer k-points, on the structure relaxed from parallel spins. With the two compared states relaxed and with the full k-points, the best other state whose large spins aren't parallel lies 1.4 meV per Cr or Ni atom higher. The list leaves out further states, from +94 up."]}}